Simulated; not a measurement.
{"formula": "SrFe3(PO4)3", "space_group": "Imma", "property": "lattice thermal conductivity", "of": {"temperature_K": 600}, "method": {"name": "the phonons' Boltzmann equation with three-phonon, four-phonon and isotope scattering but none by spins, and wave-like tunnelling between branches, on forces from r²SCAN+U", "program": "The DFT code, phono3py 4.13 and FourPhonon 1.3, with our own scripts for the force constants", "known_error": "In our test of r²SCAN near 300 K on 44 crystals that are bonded in three dimensions, it lay typically 13% above single crystals' measured values and 50% above polycrystals', and one in ten was off by a factor of 2. None of those was a metal or a magnet, or held hydrogen."}, "notes": ["Those differ slightly, which adds to the error of any difference between the runs, and can by itself fail a check.", "The conductivity is a mean over directions, for the perfect lattice as it is at 0 K, whether or not that survives to this temperature.", "The force constants were fitted to the forces in 18 randomly displaced supercells, with Born charges found by perturbation theory with PBEsol+U, on the crystal as relaxed in that, with a U of 3.5 eV on Fe.", "The forces are those of the antiferromagnetic state that was calculated, at 0 K. Heat that the spins carry is left out, and so is their scattering of phonons. That scattering would lower the lattice's part, above all where the spins are disordered. In our test at 300 K, MnF₂, MnO and MnTe, and NiO and Fe₂O₃ with a U, came out at 0.7 to 1.4 times their measured conductivities, but Cr₂O₃ at 3.4 times.", "The strongest bonds set the cubic forces' share, which says little of a loosely held atom.", "The carriers' medians are weighted by the heat that each mode carries, and that of the free path needn't be the product of the other two. These medians follow whichever modes still carry the heat, so more scattering can raise them.", "Branches are counted from the lowest at each wavevector.", "The phonons' mesh has 126 wavevectors, and a listed mode's share of the heat is that of all its equivalent wavevectors together. The modes nearest Γ also stand for the longer waves that the mesh misses, so their shares, and those of the lowest frequencies, depend on the mesh.", "Tunnelling between branches is in the conductivity, and is left out of the shares of the heat and of the medians.", "An element's sites are numbered in the order in which the structure lists them.", "The heat capacity and the diffusivity too are the vibrations' alone.", "Wavevectors q are in the reciprocal axes of the conventional cell.", "The remaining notes are on the crystal's structure and ground state.", "In our tests on oxides, the gap in r²SCAN with a U missed measured ones by 0.5 eV on average, and was about as often too wide as too narrow.", "r²SCAN+U can choose the wrong magnetic order, or give one to a crystal that really has none."], "structure": {"cell": {"a": 10.484, "b": 13.47, "c": 6.542}, "sites": [["Sr", "4e", 0, 0.25, 0.4002], ["Fe", "4a", 0, 0, 0], ["Fe", "8g", 0.25, 0.6321, 0.25], ["P", "4e", 0, 0.25, 0.9052], ["P", "8g", 0.25, 0.0733, 0.25], ["O", "8h", 0, 0.1574, 0.0417], ["O", "8i", 0.1164, 0.25, 0.76], ["O", "16j", 0.1386, 0.0012, 0.796], ["O", "16j", 0.2103, 0.1363, 0.4329]], "relaxed_in": "r²SCAN+U (U = 2.5 eV on Fe)", "starting_structure": "a measured one from the Crystallography Open Database"}, "values": {"conductivity_W_per_m_K": 2.0, "conductivity_by_axis_W_per_m_K": {"a": 1.9, "b": 1.7, "c": 2.4}, "isotopically_pure_conductivity_W_per_m_K": 2.0, "conductivity_in_100_nm_grains_W_per_m_K": 1.7, "conductivity_by_axis_within_one_100_nm_grain_W_per_m_K": {"a": 1.6, "b": 1.4, "c": 2.1}, "frequency_below_which_heat_is_carried_in_100_nm_grains_cm-1": {"50%": 72, "90%": 361}, "percent_of_heat_by_the_lowest_three_branches_in_100_nm_grains": 58, "lattice_thermal_diffusivity_mm2_per_s": 0.67, "isochoric_heat_capacity_MJ_per_m3_K": 2.99, "heat_carriers": {"median_free_path_nm": 12, "median_speed_km_per_s": 3.2, "median_lifetime_ps": 3.1, "percent_of_heat_capacity_that_carries_half_the_heat": 0.41}, "frequency_below_which_heat_is_carried_cm-1": {"50%": 59, "90%": 275}, "percent_of_heat_by_frequency_cm-1": {"0 to 100": 70, "100 to 200": 18, "200 to 300": 4, "300 to 400": 2, "400 to 500": 1, "500 to 600": 1, "over 600": 5}, "percent_of_heat_by_branch": {"1": 33, "2": 21, "3": 12, "4": 1, "5": 2, "6": 1, "7 to 114": 30}, "modes_that_carry_the_most_heat": [{"branch": 1, "at": "q = (0, 1/3, 0)", "equivalent_wavevectors": 2, "frequency_cm-1": 28, "speed_km_per_s": 3.3, "lifetime_ps": 33, "percent_of_heat": 6.0}, {"branch": 1, "at": "q = (0, 0, 1/7)", "equivalent_wavevectors": 2, "frequency_cm-1": 25, "speed_km_per_s": 3.4, "lifetime_ps": 36, "percent_of_heat": 5.7}, {"branch": 2, "at": "q = (0, 0, 1/7)", "equivalent_wavevectors": 2, "frequency_cm-1": 29, "speed_km_per_s": 3.8, "lifetime_ps": 22, "percent_of_heat": 4.4}, {"branch": 1, "at": "q = (1/3, 1/3, 0)", "equivalent_wavevectors": 4, "frequency_cm-1": 48, "speed_km_per_s": 3.2, "lifetime_ps": 11, "percent_of_heat": 4.0}, {"branch": 2, "at": "q = (1/3, 0, 0)", "equivalent_wavevectors": 2, "frequency_cm-1": 39, "speed_km_per_s": 3.5, "lifetime_ps": 13, "percent_of_heat": 3.7}, {"branch": 3, "at": "q = (0, 1/3, 1/7)", "equivalent_wavevectors": 4, "frequency_cm-1": 72, "speed_km_per_s": 5.9, "lifetime_ps": 3.1, "percent_of_heat": 3.0}, {"branch": 1, "at": "q = (0, 1/3, 1/7)", "equivalent_wavevectors": 4, "frequency_cm-1": 41, "speed_km_per_s": 3.5, "lifetime_ps": 8.6, "percent_of_heat": 2.9}, {"branch": 3, "at": "q = (1/3, 0, 0)", "equivalent_wavevectors": 2, "frequency_cm-1": 74, "speed_km_per_s": 5.8, "lifetime_ps": 3.5, "percent_of_heat": 2.7}], "heat_capacity_weighted_anharmonic_linewidth_percent_of_frequency": 3.8, "cubic_forces_at_classical_thermal_displacements_percent_of_harmonic": 19, "four_phonon_percent_of_heat_carrying_phonons_scattering": 11, "tunnelling_percent_of_conductivity": 28}, "ground_state": {"method": "r²SCAN+U", "program": "dft", "energy_above_hull_meV_per_atom": 0, "magnetic_order": "antiferromagnetic"}, "notes_on_the_results": {"notes": ["The conductivity would be 10% higher without four-phonon scattering, and 1% higher in the relaxation-time approximation.", "Our own correction for the longest sound waves, which phono3py's mesh samples poorly, gives 14% of the conductivity.", "The grains' walls are taken to scatter every phonon. The conductivity in grains includes 0.56 W/(m K) of tunnelling, which was calculated again with the walls' scattering added to the modes' widths. The values by axis within one grain include tunnelling.", "Tunnelling isn't calculated again for the mean values without four-phonon scattering and with one isotope of each element, but is held at 0.56 W/(m K).", "By the fitted force constants, the lowest optical mode at Γ is 82 cm⁻¹, with 76% of its kinetic energy on Sr and 16% on Fe (16% on Fe2); and the lowest mode of the waves that double the cell, at q = (1/2, 1/2, 0), is 66 cm⁻¹, with 31% of its kinetic energy on Sr, 28% on O (11% on O4), 28% on Fe (22% on Fe2) and 13% on P. A mode can be low because its atoms are heavy, so these shares needn't show which atom is held most loosely.", "A separate calculation of its harmonic spectrum, by frozen waves, found no imaginary mode at its own wavevectors."]}, "run_times": {"this_property": ["Drawing of randomly displaced supercells: 5 s on 4 vCPUs (Intel Xeon).", "r²SCAN+U single point, with its SCF unconverged, 4 runs (1 k-point, spin-polarised): from 28 min (304 atoms) to 2.0 h (380 atoms) on 16 vCPUs (AMD EPYC), summing to 5.5 h.", "r²SCAN+U single point, with its SCF unconverged, 6 runs (spin-polarised): from 33 min (304 atoms, 2 k-points) to 73 min (380 atoms, 2 k-points) on 32 vCPUs, summing to 5.7 h.", "r²SCAN+U single point, 9 runs (spin-polarised): from 45 min (304 atoms, 1 k-point) to 3.4 h (304 atoms, 2 k-points) on 32 vCPUs, summing to 15 h.", "r²SCAN+U single point (380 atoms, 1 k-point, spin-polarised): 1.7 h on 16 vCPUs (AMD EPYC).", "r²SCAN+U single point (228 atoms, 4 k-points, spin-polarised): 7.9 min on 32 vCPUs (AMD EPYC).", "r²SCAN+U single point, 2 runs (228 atoms, spin-polarised): 4.1 min (4 k-points) and 7.1 min (2×2×2 k-mesh) on 16 vCPUs (AMD EPYC).", "r²SCAN+U single point (380 atoms, 2×2×2 k-mesh, spin-polarised): 84 min on 32 vCPUs (Intel Xeon).", "r²SCAN+U single point, 8 runs (spin-polarised): from 3.0 min (304 atoms, 1 k-point) to 28 min (304 atoms, 4 k-points) on 16 vCPUs (AMD EPYC), summing to 94 min.", "r²SCAN+U single point, out of memory, 5 runs (spin-polarised): from 18 s (304 atoms, 2 k-points) to 42 s (228 atoms, 2×2×2 k-mesh) on 32 vCPUs, summing to 2.4 min.", "PBEsol+U single point, 4 runs (76 atoms, spin-polarised): from 22 s (12 k-points) to 65 s (54 k-points) on 16 vCPUs (AMD EPYC), summing to 2.9 min.", "PBEsol+U search for the lowest filling of the orbitals (76 atoms, 4 k-points, spin-polarised, light settings): 88 s on 16 vCPUs (AMD EPYC).", "PBEsol+U relaxation (76 atoms, 24 k-points, spin-polarised, 6 steps): 64 s on 16 vCPUs (AMD EPYC).", "PBEsol+U single point with band energies, 2 runs (76 atoms, 54 k-points, spin-polarised): 1.7 min (bands at 53 k-points) and 2.2 min (bands at 55 k-points) on 16 vCPUs (AMD EPYC).", "PBEsol+U DFPT permittivity and Born charges with their ground state (76 atoms, 45 k-points, 96-point k-mesh for the field's response in a reduced basis, spin-polarised): 50 min on 32 vCPUs (Intel Xeon).", "phono3py and FourPhonon, phonon Boltzmann transport with three-phonon scattering and randomly sampled four-phonon processes, after a fit of force constants to given forces (38 atoms, 126 three-phonon q-points): 8.9 min on 16 vCPUs (AMD EPYC).", "Together these used 888 vCPU-hours."]}}